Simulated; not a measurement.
{"kind": "the pinning of a ferroelectric domain wall by a point defect", "material": "HfO₂", "phase": "the polar orthorhombic phase (Pca2₁), with its long axis a, its polar and spacer layers of oxygen stacked along b, and its polar axis c. Its non-polar parent is taken as the cubic fluorite", "condition": "on its own relaxed lattice", "wall": "180° wall on (010), with the tetragonal pattern kept and the polar layers in register", "domains": "B is A under the operation (−a,b,−c) about a cation's site of the cubic fluorite. The tetragonal pattern is the oxygen columns' alternating shift along a.", "route": "As the wall moves, each oxygen stays within its own tetrahedron of cations.", "defect": "Mg in place of Hf, with a charge of −2", "site": "at (0, 0, 0) of the non-polar parent's cell", "method": "Plane-wave PAW DFT at 0 K, with no applied field and no zero-point energy, in our DFT code, whose builds are named with the runs below. The main method is r²SCAN+rVV10, on whose forces the structures were relaxed. The periodic cell has 216 sites and two walls, and is 45 Å long. Its vectors are held at the clean cell's, midway through a step. The defect repeats every 7.3 Å along the wall, one to 53 Å², and every energy is for that area. A uniform background balances its charge, with no correction. Its images make a charged sheet, whose field can attract a wall that is more polarisable than a domain. One wall was put at 4 places, 5.0 Å apart. At each, the defect began on its own site, wherever the switching had carried that, and its diffusion wasn't searched. Deep in a domain the defect lies 13.8 Å or more from either wall. Each time DFT relaxed it, the learned potential PET-MAD then relaxed 11 shaken copies, and DFT tried the lowest other forms that it found, and those from the wall's other places, if any. PET-MAD also relaxed up to 8 starts each time with one nearby oxygen moved by about 1 Å. DFT tried up to three low forms from those, and any like forms from the other places, short of a hop, which lowered none of the structures. A wall's stated distance leaves out any slide or lean of under a fifth of a step. At its lowest place, the host's moves and any empty site count from a clean cell whose wall lies only about there, which can shift them by 0.1 Å or more. A climbing elastic band joins each place to the next. It began on the clean wall's path, and on another too where PET-MAD found a lower one from other orders of the moving rows. The values in r²SCAN, PBEsol, LDA and HSE06 are single points on the main method's structures, stretched to each one's own lattice, which tend to agree better than separate relaxations would. At this wall the LDA can favour the form halfway through a step, where it usually has no point. So its barriers, which count from a band's ends, can lie far under its highest climbs, as they did by 21 to 69% in three alloys that are rich in Zr. Our DFT code's energies are on a shifted 2×2×1 k-mesh, at a cutoff of 540 eV (510 in HSE06). Its search for lower electronic states was on for each of those points, which were closed shells, without spin.", "numerical_checks": "For 55 cases in AlN, GaN and ZnO, a cell of 1.5 or 2 times the area, with longer columns, changed 54 bindings by 0.012 eV on average (7% of their mean size, and 0.15 eV at most, though some under 0.04 eV rose by half or more), and one by 0.22 eV, or 46% (GaN's N vacancy with a charge of +3, which took another form in the wider cell). But the barrier through the defect, less the clean wall's, fell in 46 of the 47 that have one, on average by about 100% of its mean size, and in nine enough to change its sign. For three defects in PbTiO₃, at 2.25 times the area, those two changes were 27% and 87%. For six at HfO₂'s Pbca wall, at twice the area, they were 7% and 104%, and for a charged vacancy the second changed sign. At another of HfO₂'s (010) walls three bindings fell by 8 to 38%, most for a charged vacancy that had held the wall partway through a step. So barriers, and such bindings, hold only for the cell that is named. Other walls of fluorites, and the niobates, hadn't been compared so. In 16 cases VASP's bindings on the same structures differed by 4% on average. Three times as many shaken copies changed none of 15 defects in AlN, HfO₂ and PbTiO₃ by over 1 meV, but shakes can miss a lower form altogether. Only fluorites can have had such starts, and the method says if they did. ", "series": ["The 180° wall on (010), with the tetragonal pattern kept and the polar layers in register, moving so that each oxygen stays within its own tetrahedron of cations, in HfO₂, on its own relaxed lattice, with a defect at (0, 0, 0) of the non-polar parent's cell, in a supercell of 216 sites, changing the defect", "The 180° wall on (010), with the tetragonal pattern kept and the polar layers in register, moving so that each oxygen stays within its own tetrahedron of cations, with Mg in place of a cation, with a charge of −2, at (0, 0, 0) of the non-polar parent's cell, in a supercell of 216 sites, changing the crystal"], "lab_check": "No measured wall energy, barrier or binding energy was found for HfO₂ or ZrO₂, so these values are unchecked. Of the first twelve 180° walls calculated in Hf₀.₅Zr₀.₅O₂, the main method's lowest is the one that is locally Pbca, which is the one that has been imaged (PMC8814215). That is a weak test, since earlier calculations agree. A preprint's line scans find more La at two of HfO₂'s walls than in the domains (arXiv:2603.15041), and our mark, set beforehand, was that La paired with a vacancy binds by over 0.05 eV at more than half of the walls. It does so at four of the six that were calculated, one of them by only 0.07 eV, and the other two give no binding, since the vacancy hops. That too is weak, as it tests only a sign, and our rule for telling a hop was settled after those runs.", "frame": "The wall lies in the xy plane, with the domain A above it and B below, and a step moves it upwards, so that B grows. From the non-polar parent, A's cations are shifted against its anions towards +x, and B's towards −x, and at a 90° wall both towards +z as well. A row is a line of atoms along x.", "meanings": "The binding energy is how far the lowest of the wall's places lies below the defect deep in the domain that it prefers. It's about zero or negative for a defect that repels the wall. The highest climb is the largest rise from any place to a later one as the wall passes, where steps beyond those calculated are taken to have the clean barrier.", "binding_energy_eV": {"r²SCAN+rVV10": 0.044, "r²SCAN": 0.044, "PBEsol": 0.051, "LDA": 0.062, "HSE06": 0.051}, "energy_deep_in_B_less_that_deep_in_A_eV": {"r²SCAN+rVV10": -0.001, "r²SCAN": -0.001, "PBEsol": -0.002, "LDA": -0.002, "HSE06": 0.0}, "clean_wall's_barrier_eV": {"r²SCAN+rVV10": 0.264, "r²SCAN": 0.282, "PBEsol": 0.234, "LDA": 0.191, "HSE06": 0.254}, "barrier_of_the_step_through_the_defect_upwards_and_downwards_eV": {"r²SCAN+rVV10": [0.371, 0.166], "r²SCAN": [0.344, 0.161], "PBEsol": [0.352, 0.138], "LDA": [0.391, 0.121], "HSE06": [0.331, 0.128]}, "highest_climb_to_pass_the_defect_upwards_and_downwards_eV": {"r²SCAN+rVV10": [0.467, 0.48], "r²SCAN": [0.44, 0.453], "PBEsol": [0.44, 0.458], "LDA": [0.45, 0.473], "HSE06": [0.412, 0.429]}, "as_the_wall_passes": {"energies_eV": {"r²SCAN+rVV10": [0.0, -0.032, 0.301, 0.05, 0.421, 0.256, 0.435, -0.044, -0.001], "r²SCAN": [0.0, -0.032, 0.285, 0.052, 0.397, 0.236, 0.408, -0.045, -0.001], "PBEsol": [0.0, -0.034, 0.276, 0.03, 0.381, 0.243, 0.406, -0.052, -0.002], "LDA": [0.0, -0.041, 0.262, -0.019, 0.372, 0.251, 0.409, -0.064, -0.002], "HSE06": [0.0, -0.034, 0.25, 0.024, 0.355, 0.227, 0.377, -0.051, 0.0]}}, "in_r²SCAN+rVV10": {"clean_wall_energy_mJ_per_m2": 420, "single_domain": {"lattice_Å": {"a": 5.231, "b": 5.018, "c": 5.043}, "change_of_polarisation_as_the_wall_passes_by_Berry_phases_µC_per_cm2": 108.0}, "deep_in_A": {"Mg in place of Hf": {"distances_to_the_nearest_counter_ions_Å": [2.04, 2.12, 2.13, 2.14, 2.22, 2.36, 2.42, 3.25], "Bader_charge": 1.78}, "furthest_move_of_a_host_atom": "O, by 0.16 Å"}, "deep_in_B": {"Mg in place of Hf": {"distances_to_the_nearest_counter_ions_Å": [2.04, 2.12, 2.13, 2.14, 2.22, 2.36, 2.43, 3.25], "Bader_charge": 1.78}, "furthest_move_of_a_host_atom": "O, by 0.16 Å"}, "at_the_lowest_of_the_wall's_places": {"Mg in place of Hf": {"distances_to_the_nearest_counter_ions_Å": [2.04, 2.11, 2.14, 2.14, 2.25, 2.27, 2.5, 3.24], "Bader_charge": 1.78}, "furthest_move_of_a_host_atom": "O, by 0.24 Å"}}, "from_the_last_filled_level_to_the_first_empty_one_on_the_k-mesh_deep_in_A_deep_in_B_and_at_the_lowest_place_eV": {"about": "The charged sheet bends the bands across this cell, which can narrow these by 1 eV or more, and in a squat cell its images can widen them. So they're neither the crystal's gap nor a lone defect's level.", "r²SCAN+rVV10": [4.13, 4.12, 4.17], "HSE06": [5.13, 5.11, 5.18], "with_the_walls_and_no_defect": {"r²SCAN+rVV10": 4.94, "HSE06": 6.09}}, "structure_in_r²SCAN+rVV10": {"about": "The atoms within 3.9 Å of the defect at the lowest of the wall's places, in Å from it.", "atoms": ["Mg 0.000 0.000 0.000", "O -0.792 0.906 -1.652", "O 1.842 -0.486 -0.915", "O -0.822 -1.740 -0.933", "O 1.139 1.473 1.060", "O 1.196 -1.219 1.466", "O -1.382 -1.035 1.480", "O -1.438 1.689 1.158", "O 1.770 2.149 -1.661", "Hf 2.417 -2.216 0.080", "Hf 2.359 0.382 2.331", "Hf -2.604 -2.206 0.075", "Hf -0.126 -2.532 2.352", "O -3.335 -0.475 -0.914", "Hf -2.601 0.373 2.340", "Hf -0.110 2.667 2.349", "Hf 2.433 0.372 -2.575", "Hf -0.100 -2.564 -2.564", "Hf -2.563 0.391 -2.549", "Hf -0.083 2.608 -2.553", "O -0.753 3.494 -0.880", "Hf 2.439 3.025 0.075", "O -1.033 1.073 3.594", "O 1.727 -3.091 -1.633"]}, "run_times": ["r²SCAN+rVV10 relaxation of the unit cell in our DFT code, with starts or steps proposed by the learned potential PET-MAD, and its Berry phases (12 atoms): 73 s on 8 vCPUs (AMD EPYC).", "r²SCAN+rVV10 relaxations and elastic bands of a clean wall in our DFT code, with starts or steps proposed by the learned potential PET-MAD (108 atoms): 2,751 s on 8 vCPUs (AMD EPYC).", "r²SCAN+rVV10 single points in our DFT code, with a search for lower electronic states (108 atoms): 905 s on 8 vCPUs (AMD EPYC).", "r²SCAN+rVV10 relaxations and elastic bands of the clean wall in the defect's cell, in our DFT code, with starts or steps proposed by the learned potential PET-MAD (216 atoms): 2,625 s on 32 vCPUs (AMD EPYC).", "r²SCAN+rVV10 relaxations of the defect with the wall at one place, in our DFT code, with starts or steps proposed by the learned potential PET-MAD, 6 runs (216 atoms): 634 to 1,499 s each on 16 vCPUs (AMD EPYC, Intel Xeon).", "r²SCAN+rVV10 relaxations in our DFT code, where the defect's forms at the wall's places differed, from each other's (216 atoms): 1,791 s on 16 vCPUs (Intel Xeon).", "a search by the learned potential PET-MAD for forms of the defect with one anion moved far, and r²SCAN+rVV10 relaxations in our DFT code of any low ones, 6 runs: 99 to 202 s each on 16 vCPUs (AMD EPYC, Intel Xeon).", "r²SCAN+rVV10 elastic bands of one step of the wall, in our DFT code, with starts or steps proposed by the learned potential PET-MAD, 3 runs (216 atoms): 3,235 to 4,506 s each on 16 vCPUs (AMD EPYC, Intel Xeon).", "r²SCAN+rVV10 single points in our DFT code, with a search for lower electronic states, 2 runs (216 atoms): 1,195 to 2,840 s each on 16 vCPUs (AMD EPYC).", "r²SCAN relaxation of the unit cell in our DFT code, with starts or steps proposed by the learned potential PET-MAD, and its Berry phases (12 atoms): 61 s on 8 vCPUs (AMD EPYC).", "r²SCAN single points in our DFT code, with a search for lower electronic states, 2 runs (216 atoms): 1,281 to 2,926 s each on 16 vCPUs (AMD EPYC).", "PBEsol relaxation of the unit cell in our DFT code, with starts or steps proposed by the learned potential PET-MAD, and its Berry phases (12 atoms): 63 s on 8 vCPUs (AMD EPYC).", "PBEsol single points in our DFT code, with a search for lower electronic states, 2 runs (216 atoms): 302 to 684 s each on 16 vCPUs (AMD EPYC).", "LDA relaxation of the unit cell in our DFT code, with starts or steps proposed by the learned potential PET-MAD, and its Berry phases (12 atoms): 55 s on 8 vCPUs (AMD EPYC).", "LDA single points in our DFT code, with a search for lower electronic states, 2 runs (216 atoms): 310 to 790 s each on 16 vCPUs (AMD EPYC).", "HSE06 relaxation of the unit cell in our DFT code, with starts or steps proposed by the learned potential PET-MAD (12 atoms): 63 s on 8 vCPUs (AMD EPYC).", "HSE06 single points in our DFT code, with a search for lower electronic states (216 atoms): 168 s on one H200.", "HSE06 single points in our DFT code, with a search for lower electronic states (216 atoms): 314 s on one H100."]}